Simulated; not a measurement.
{"molecule": "Cu(C2H4)", "what": "How (ethylene)copper ionises, takes up an electron and breaks into ions, in the gas", "formula": "C2H4Cu", "ligands": {"C2H4": "ethylene"}, "about": "Each species is calculated as one molecule in vacuum, in its lowest form found. Molecules are chosen to fill series, and some have never been made.", "series": ["The ions of M(C2H4), in the gas", "The ions of CuL (L neutral), in the gas", "Ions by the loss of C2H4 from M(C2H4), in the gas", "Ions by the loss of L from CuL (L neutral), in the gas"], "method": {"program": "PySCF 2.15.1, with density fitting. Our own code converges most of its orbitals, by direct minimisation, moves the atoms, and does some of its sums in a faster order.", "structures": "Relaxed in ωB97X-D3(BJ) and def2-TZVP (def2-SVP on C and H past 12 atoms), with core potentials beyond Kr, and with diffuse s and p functions for an anion. Differences of its forces gave the harmonic vibrations. Hirshfeld's charges and spins rest on spherical, spin-restricted Hartree–Fock atoms in their ground configurations, with fractional fillings.", "search": "A neutral's shapes, conformers and spins were searched with the learned potential OrbMol-v2, and then with DFT. Each ion was relaxed in its likely spins, first in def2-SVP, from the neutral's structure, from forms that the potential proposed and, with up to 8 atoms, from stretched and bent ones. It's the lowest form that any start reached, even if its bonds changed. Other isomers weren't searched for, and may lie lower.", "energies": "Differences of single points on those structures, with all electrons and scalar relativity (X2C), in x2c-TZVPPall with diffuse s, p and d functions (on H, x2c-TZVPall with a diffuse s). Each electronic state is the lowest found in ωB97X-D3(BJ), and the other methods start from it. Open shells are unrestricted, and so is a singlet where that was found to lower it. The main method is ωB97M-V, whose VV10 term is added after convergence, and B2GP-PLYP is a double hybrid. Each species has the spin that is lowest in ωB97M-V, unless all three other functionals put another lower. PBE0, and r²SCAN more so, tend to spread a hole or an extra electron too widely, which makes such ions too stable. An anion counts only if it holds its electron, in ωB97M-V and at its own structure, since the energy of one that doesn't depends on the basis.", "CCSD(T)": "On BHandHLYP's determinant of the same state, in x2c-QZVPPall with diffuse s to f functions (on H, x2c-TZVPPall with diffuse s and p). The empty orbitals are cut to the natural ones with fillings over about 10⁻⁴, and MP2 adds the rest. The valence is correlated, with the outer core of groups 1 to 12 and the filled d shell of groups 13 and 14. It isn't extrapolated to a complete basis.", "shared_terms": "Every method's value includes the same spin–orbit shift, from two-component X2C with Boettger's screening, in a split-valence basis, with 30% exact and 70% non-collinear Slater exchange, whose spin part is scaled where a transition metal's spin would otherwise change. In tests that scaling itself lowered a state by up to 0.14 eV (2% of an ionisation energy), and which states had it isn't recorded. The shift can also miss much of a degenerate level's lowering, which matters most in small radicals of heavy metals. Adiabatic values and thresholds are for 0 K, with the same unscaled zero-point energies. Vertical ones have none. An affinity is positive where the anion lies below the neutral.", "neutrals_whose_search_was_refined_in_PBE0-D3(BJ)_in_dft": ["C2H4"]}, "checks_against_measurements": ["On 24 measured vertical ionisation energies of transition metals' compounds (d⁰ and d¹⁰ halides and oxides, metallocenes and two carbonyls), ωB97M-V is off by a mean of 0.22 eV (2.3%), which passes the limit of 5% that was set beforehand, as do its trends. It had no case like this one, so this counts as unchecked.", "On 23 measured adiabatic ionisation energies of transition metals' compounds (small oxides, carbonyls, Cp compounds and three monofluorides), ωB97M-V is off by a mean of 0.22 eV (2.9%), which passes the limit of 5% that was set beforehand, as do its trends. It had no case like this one, so this counts as unchecked.", "On 36 measured adiabatic electron affinities of transition metals' compounds (mostly oxides and carbonyls, with only two halides), ωB97M-V is off by a mean of 0.20 eV (9.8%), which passes the limit of 12% that was set beforehand, as do its trends. It had no case like this one, so this counts as unchecked.", "On 14 measured vertical detachment energies (two thirds of them of metal halides' closed-shell anions), ωB97M-V is off by a mean of 0.13 eV (2.7%), but that is too few to judge. It gave no value for 1 more. Its mean signed error is -2.0%, and its largest is 0.22 eV. Its differences between related molecules are 17% off, and 5 of the 5 that are clearly not zero have the right sign. The other methods' mean errors are PBE0-D3(BJ) 11.1% on 14, r²SCAN-D4 15.0% on 14, B2GP-PLYP-D3(BJ) 5.4% on 14, CCSD(T) 1.2% on 14.", "On 16 measured thresholds of dissociative ionisation (of halomethanes, three hydrides and three carbonyls), ωB97M-V is off by a mean of 0.25 eV (2.1%), which passes the limit of 3% that was set beforehand, as do its trends. It had no case like this one, so this counts as unchecked.", "Vertical affinities and the other thresholds have no check of their own."], "check_of_the_search": "120 of these molecules, of up to 25 atoms, were drawn at random and calculated again from other starts, with twice the search. Of 63 main-group ones, 59 kept their ionisation energies and adiabatic affinity within 0.05 eV (about 0.5% of an ionisation energy), and in 1 a value changed by over 0.2 eV or only one search found the ion. Of 57 with a transition metal, 54 kept their ionisation energies and adiabatic affinity within 0.05 eV (about 0.5% of an ionisation energy), and in none a value changed by over 0.2 eV or only one search found the ion.", "check_in_a_second_code": "Psi4 1.11 repeated ωB97M-V's single points for 56 small molecules drawn at random, from its own first guess and with no search for the electronic state. Of 99 adiabatic ionisation energies and affinities, 88 agree within 0.02 eV (about 0.2% of an ionisation energy, or 1% of an affinity), and 9 differ by over 0.1 eV. In 8 of those Psi4's total energies are the higher, as they would be if it stopped in a higher state. The median difference is 0.3 meV. ", "ionisation": {"vertical_ionisation_energy": {"eV": {"ωB97M-V": 6.2, "PBE0-D3(BJ)": 6.38, "r²SCAN-D4": 6.68, "B2GP-PLYP-D3(BJ)": 6.28, "CCSD(T)": 6.29}, "agreement": "They agree on its sign, and span 0.48 eV (8% of ωB97M-V's).", "of_which_eV": {"spin–orbit": 0.0}}, "adiabatic_ionisation_energy": {"eV": {"ωB97M-V": 5.81, "PBE0-D3(BJ)": 5.94, "r²SCAN-D4": 6.08, "B2GP-PLYP-D3(BJ)": 5.87, "CCSD(T)": 5.85}, "agreement": "They agree on its sign, and span 0.27 eV (5% of ωB97M-V's).", "of_which_eV": {"zero-point": 0.03, "spin–orbit": 0.0}}, "the_ion's_relaxation_from_the_neutral's_structure_in_ωB97M-V_eV": -0.42, "the_orbital_that_is_emptied_in_ωB97M-V": {"percent_on": {"Cu 4s": 87, "C 2p": 5, "beyond the free atoms' filled and partly filled shells": 6}, "rms_radius_Å": 1.9, "without_that_electron_it_is_a": "singlet"}}, "attachment": {"vertical_electron_affinity": {"eV": {"ωB97M-V": 0.36, "PBE0-D3(BJ)": 0.4, "r²SCAN-D4": 0.5, "B2GP-PLYP-D3(BJ)": 0.37, "CCSD(T)": 0.55}, "agreement": "They agree on its sign, and span 0.19 eV (53% of ωB97M-V's).", "of_which_eV": {"spin–orbit": 0.0}}, "adiabatic_electron_affinity": {"the_ion_is": "loosely held pieces", "eV": {"ωB97M-V": 0.98, "PBE0-D3(BJ)": 0.97, "r²SCAN-D4": 0.91, "B2GP-PLYP-D3(BJ)": 0.95, "CCSD(T)": 1.09}, "agreement": "They agree on its sign, and span 0.18 eV (18% of ωB97M-V's).", "of_which_eV": {"zero-point": 0.02, "spin–orbit": 0.0}}, "anion's_vertical_detachment_energy": {"the_ion_is": "loosely held pieces", "eV": {"ωB97M-V": 1.19, "PBE0-D3(BJ)": 1.18, "r²SCAN-D4": 1.34, "B2GP-PLYP-D3(BJ)": 1.15, "CCSD(T)": 1.33}, "agreement": "They agree on its sign, and span 0.19 eV (16% of ωB97M-V's).", "of_which_eV": {"spin–orbit": 0.0}}, "the_ion's_relaxation_from_the_neutral's_structure_in_ωB97M-V_eV": -0.6, "the_extra_electron's_orbital_in_the_relaxed_anion_in_ωB97M-V": {"percent_on": {"Cu 4s": 99}, "rms_radius_Å": 2.2, "without_that_electron_it_is_a": "doublet"}, "notes": ["Cu(C2H4)⁻ has 2 stretched or broken Cu–C bonds (4.22, 4.99 Å). Without the long bonds, its pieces are Cu (Hirshfeld charge -0.89) and C2H4 (Hirshfeld charge -0.11).", "A spectrum is unlikely to show the adiabatic value, since that form is so unlike the neutral, and a barrier may lie between them.", "In the search's def2-SVP, the lowest form with the neutral's bonds is a triplet 0.7 eV higher, which may not be a minimum."]}, "breaking": {"a_threshold_is": "The least energy that an electron has to bring, for two parts at rest in their lowest forms. An ion can appear later than that, since no barrier or rate of breaking is calculated, and attachment happens only at the molecule's resonances, which aren't calculated either. A negative threshold means that the step gives out energy. To break a bond into neutrals or an ion pair, an electron usually has to excite the molecule first, which can take several eV more than the energy given. Only the breaks that are listed were calculated, and another, such as one within a ligand or the loss of H2 or HX, may need less.", "breaks": [{"parts": [{"species": "Cu", "name": "copper atom", "spins": {"Cu": "doublet", "Cu⁺": "singlet", "Cu⁻": "singlet"}, "in_ωB97M-V_eV": {"adiabatic ionisation energy": 7.7, "adiabatic electron affinity": 1.09}}, {"species": "C2H4", "name": "ethylene", "spins": {"C2H4": "singlet", "C2H4⁺": "doublet"}, "in_ωB97M-V_eV": {"adiabatic ionisation energy": 10.23}, "notes": ["No form of C2H4⁻ was found that holds its electron and lies less than 1 eV above C2H4, in ωB97X-D3(BJ) and without zero-point energy."]}], "thresholds": [{"bond dissociation energy at 0 K": "Cu(C2H4) → Cu + C2H4", "eV": {"ωB97M-V": 0.22, "PBE0-D3(BJ)": 0.24, "r²SCAN-D4": 0.46, "B2GP-PLYP-D3(BJ)": 0.22, "CCSD(T)": 0.27}, "agreement": "They agree on its sign, and span 0.24 eV (109% of ωB97M-V's).", "of_which_eV": {"zero-point": -0.03, "spin–orbit": 0.0}}, {"dissociative ionisation": "e⁻ + Cu(C2H4) → Cu⁺ + C2H4 + 2 e⁻", "eV": {"ωB97M-V": 7.92, "PBE0-D3(BJ)": 8.23, "r²SCAN-D4": 8.73, "B2GP-PLYP-D3(BJ)": 8.05, "CCSD(T)": 8.01}, "agreement": "They agree on its sign, and span 0.81 eV (10% of ωB97M-V's).", "of_which_eV": {"zero-point": -0.03, "spin–orbit": 0.0}, "dissociation_energy_of_Cu(C2H4)⁺_into_these_in_ωB97M-V_eV": 2.11}, {"dissociative ionisation": "e⁻ + Cu(C2H4) → Cu + C2H4⁺ + 2 e⁻", "eV": {"ωB97M-V": 10.46, "PBE0-D3(BJ)": 10.45, "r²SCAN-D4": 10.62, "B2GP-PLYP-D3(BJ)": 10.5, "CCSD(T)": 10.74}, "agreement": "They agree on its sign, and span 0.29 eV (3% of ωB97M-V's).", "of_which_eV": {"zero-point": -0.09, "spin–orbit": 0.0}, "dissociation_energy_of_Cu(C2H4)⁺_into_these_in_ωB97M-V_eV": 4.65}, {"dissociative attachment": "e⁻ + Cu(C2H4) → Cu⁻ + C2H4", "eV": {"ωB97M-V": -0.87, "PBE0-D3(BJ)": -0.85, "r²SCAN-D4": -0.79, "B2GP-PLYP-D3(BJ)": -0.84, "CCSD(T)": -0.96}, "agreement": "They agree on its sign, and span 0.17 eV (20% of ωB97M-V's).", "of_which_eV": {"zero-point": -0.03, "spin–orbit": 0.0}, "dissociation_energy_of_Cu(C2H4)⁻_into_these_in_ωB97M-V_eV": 0.11}, {"ion pair": "e⁻ + Cu(C2H4) → Cu⁻ + C2H4⁺ + e⁻", "eV": {"ωB97M-V": 9.36, "PBE0-D3(BJ)": 9.36, "r²SCAN-D4": 9.38, "B2GP-PLYP-D3(BJ)": 9.44, "CCSD(T)": 9.51}, "agreement": "They agree on its sign, and span 0.15 eV (2% of ωB97M-V's).", "of_which_eV": {"zero-point": -0.09, "spin–orbit": 0.0}}]}], "notes": ["In ωB97M-V the lowest dissociative ionisation here is e⁻ + Cu(C2H4) → Cu⁺ + C2H4 + 2 e⁻, at 7.92 eV. It's the lowest in the other methods too."]}, "structures": [{"species": "Cu(C2H4)", "spin": "doublet", "⟨S²⟩_in_ωB97M-V": 0.75, "starts_relaxed": {"by the learned potential": 40, "by DFT": 5}, "in_ωB97X-D3(BJ)": {"parts": [{"part": "Cu", "count": 1, "Hirshfeld_charge_e": -0.05, "Hirshfeld_spin": 0.89}, {"part": "C2H4", "count": 1, "distances_Å": {"Cu–C": [2.508, 2.509]}, "Hirshfeld_charge_e": 0.05, "Hirshfeld_spin": 0.11}], "zero_point_energy_eV": 1.428, "harmonic_wavenumbers_cm⁻¹": "118 124 263 832 1004 1009 1071 1247 1378 1479 1683 3158 3173 3241 3263", "atoms_Å": "Cu 0.000 0.000 0.000; C 1.867 -0.041 -1.674; C 1.257 1.136 -1.851; H 2.703 -0.149 -0.992; H 1.573 -0.922 -2.234; H 0.446 1.253 -2.562; H 1.574 2.026 -1.317"}}, {"species": "Cu(C2H4)⁺", "spin": "singlet", "spins_relaxed": ["singlet", "triplet"], "starts_relaxed": {"by the learned potential": 18, "by DFT": 4}, "in_ωB97X-D3(BJ)": {"parts": [{"part": "Cu", "count": 1, "Hirshfeld_charge_e": 0.73}, {"part": "C2H4", "count": 1, "distances_Å": {"Cu–C": [2.129, 2.129]}, "Hirshfeld_charge_e": 0.28}], "zero_point_energy_eV": 1.46, "harmonic_wavenumbers_cm⁻¹": "272 309 445 836 1062 1075 1082 1243 1348 1477 1626 3140 3149 3230 3250", "atoms_Å": "Cu 0.000 0.000 0.000; C 1.606 -0.142 -1.391; C 0.984 1.057 -1.564; H 2.486 -0.232 -0.758; H 1.342 -1.004 -2.000; H 0.209 1.184 -2.316; H 1.352 1.956 -1.074"}}, {"species": "Cu(C2H4)⁻", "spin": "singlet", "spins_relaxed": ["singlet", "triplet"], "starts_relaxed": {"by the learned potential": 28, "by DFT": 7}, "in_ωB97X-D3(BJ)": {"parts": [{"part": "Cu", "count": 1, "Hirshfeld_charge_e": -0.89}, {"part": "C2H4", "count": 1, "distances_Å": {"Cu–C": [4.216, 4.986]}, "Hirshfeld_charge_e": -0.11}], "zero_point_energy_eV": 1.404, "harmonic_wavenumbers_cm⁻¹": "23 55 140 841 954 1013 1082 1250 1388 1477 1713 3123 3147 3210 3234", "atoms_Å": "Cu 0.000 0.000 0.000; C 1.873 -0.449 -3.751; C 3.098 0.033 -3.906; H 1.338 -0.364 -2.807; H 1.357 -0.948 -4.567; H 3.635 -0.050 -4.848; H 3.609 0.531 -3.088"}}], "run_times": ["search over shapes, conformers and spins, with the learned potential OrbMol-v2 (7 atoms): 22 s on 4 vCPUs (AMD EPYC).", "ωB97X-D3(BJ) relaxations of a neutral species, with its vibrations, and its single points in four functionals and with spin–orbit coupling, and its ions at that structure, its Hartree–Fock orbitals and its dipole in small fields, in PySCF, 3 runs (1 to 7 atoms): 34 to 438 s each on 4 vCPUs (AMD EPYC).", "CCSD(T) in a quadruple-zeta basis, in PySCF, 6 runs (7 atoms): 76 to 348 s each on 8 vCPUs (AMD EPYC, Intel Xeon).", "search over the ions' shapes, conformers and spins, with the learned potential OrbMol-v2, 2 runs (6 to 7 atoms): 25 to 36 s each on 4 vCPUs (AMD EPYC).", "ωB97X-D3(BJ) relaxations of a cation, with its vibrations, and its single points in four functionals and with spin–orbit coupling, in PySCF, 3 runs (1 to 7 atoms): 14 to 214 s each on 4 vCPUs (AMD EPYC).", "ωB97X-D3(BJ) relaxations of an anion, with its vibrations, and its single points in four functionals and with spin–orbit coupling, in PySCF, 2 runs (1 to 7 atoms): 33 to 511 s each on 4 vCPUs (AMD EPYC).", "CCSD(T) in a quadruple-zeta basis, in PySCF, 5 runs (1 to 6 atoms): 12 to 32 s each on 4 vCPUs (AMD EPYC).", "ωB97X-D3(BJ) relaxations of an anion, in PySCF (6 atoms): 246 s on 4 vCPUs (Intel Xeon)."]}